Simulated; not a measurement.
{"material": "amorphous Al₈₀Na₂₀ oxide", "family": "silicate glasses and oxynitrides", "design": {"base": "Al", "second": "Na", "second_percent": 20, "third": null, "third_percent": 0, "fourth": null, "fourth_percent": 0, "nitrogen": 0}, "nominal_atomic_percent": {"Al": 34.78, "Na": 8.7, "O": 56.52}, "method": "One cell of this glass, which learned potentials quenched from the melt and DFT then relaxed. One cell's values scatter about the glass's. Springs kept the hot anions from pairing. So fast a quench leaves more disorder than a real glass has, and the composition may really crystallise or unmix. VASP then calculated the cells in r²SCAN+rVV10 at one k-point, without spin. A cell counts as relaxed if no force is over 0.15 eV/Å. A learned potential proposes how the ions follow a strain or a field, and directions in which it slides are pinned. That can leave one cell's modulus a fifth too high. The moduli are Voigt's averages, an upper bound. Neighbours are counted within 1.32 times the cation's usual distance to its three nearest anions, and their means are over the cations. The mean bond length averages each kind of bond's median. The formation energy is from the elements' crystals and molecules, whose runs had their own cutoff and k-meshes, with no correction. The electrons' responses are plain r²SCAN's. The spectrum is of independent electrons on a finer mesh, with the empty bands raised by HSE06's shift. Tauc's line is fitted where α is 30,000 to 200,000 per cm, and no gap is given where it ends well below the cells' lowest transitions. The index is at 633 nm, from ε∞ in a finite field, with that spectrum's dispersion.", "check_against_measurements": {"summary": "Against measurements on dense films and bulk glasses of oxides and oxynitrides, this method's mean error, and its root-mean-square error in a change, were: density 1% low and 5% (45 cases); Young's modulus 18% low and 21% (29 cases); index 1% high and 3% (34 cases); dielectric constant κ 3% low and 37% (76 cases); Tauc gap 13% low and 23% (31 cases, and 1 with no value). Over amorphous materials of all sorts, they were 1% high and 2% for 50 bond lengths, and 1% high and 13% for 53 coordination numbers. No formation energy or thermal conductivity was compared.", "properties": {"density": {"bar": "met", "least_change_taken_as_resolved": "12%"}, "Young's modulus": {"bar": "missed, with an error in a change of 21% (23% among films), against a bar of 11% and 64% for predicting no change", "least_change_taken_as_resolved": "26%"}, "refractive index": {"bar": "missed, with an error in a change of 4.1% among films, against a bar of 3.5% and 19% for predicting no change", "least_change_taken_as_resolved": "7%"}, "dielectric constant κ": {"bar": "missed, with an error in a change of 37% (45% among films), against a bar of 15% and 90% for predicting no change", "least_change_taken_as_resolved": "57%"}, "Tauc gap": {"bar": "missed, with an error in a change of 23%, against a bar of 9% and 39% for predicting no change", "least_change_taken_as_resolved": "26%"}, "mean bond length": {"bar": "missed, with an error in a change of 2.7% among films, against a bar of 2% and 22% for predicting no change", "least_change_taken_as_resolved": "4%"}, "mean coordination number": {"bar": "missed, with an error in a change of 13% (15% among films), against a bar of 10% and 69% for predicting no change", "least_change_taken_as_resolved": "17%"}}}, "atoms_in_the_cell": {"Al": 34, "Na": 8, "O": 55}, "density_g_per_cm3": 3.066, "youngs_modulus_gpa": 149.763, "mean_coordination": 4.833, "mean_bond_length_angstrom": 1.981, "formation_energy_ev_per_atom": -3.072, "static_dielectric_constant": 8.197, "refractive_index": 1.649, "tauc_gap_ev": 5.24, "bulk_modulus_gpa": 113.546, "shear_modulus_gpa": 58.493, "electronic_dielectric_constant": 2.679, "hse06_gap_between_levels_at_gamma_ev": 5.315, "failures": [], "structure_from_the_learned_potential": {"cubic_cell_side_angstrom": 10.249, "positions_angstrom": {"Al": [[0.633, 3.54, 1.694], [1.984, 3.761, 6.136], [8.496, 4.284, 2.669], [9.434, 7.565, 7.31], [9.924, 8.7, 4.481], [3.281, 4.483, 3.485], [4.158, 1.763, 4.565], [6.025, 2.668, 2.388], [6.605, 3.297, 5.264], [6.77, 6.097, 4.46], [10.165, 1.118, 0.591], [2.527, 1.011, 0.613], [0.868, 8.657, 9.994], [6.593, 7.765, 1.824], [8.036, 4.865, 7.441], [4.847, 2.589, 9.829], [3.045, 4.973, 0.563], [5.253, 0.073, 1.719], [3.993, 8.575, 8.134], [2.253, 1.064, 8.22], [9.83, 0.341, 6.633], [3.959, 8.194, 0.586], [9.803, 5.73, 5.187], [9.971, 6.895, 2.135], [0.747, 3.64, 8.931], [2.33, 9.529, 5.821], [8.878, 1.556, 3.53], [6.296, 7.054, 8.971], [5.33, 1.047, 7.227], [2.423, 6.553, 5.832], [6.628, 8.254, 6.698], [8.571, 9.622, 1.769], [5.674, 5.265, 1.426], [9.503, 2.838, 6.624]], "Na": [[7.846, 2.911, 9.717], [8.76, 6.211, 10.015], [7.466, 10.007, 9.167], [5.295, 9.269, 4.436], [1.398, 1.192, 3.919], [1.783, 6.472, 8.373], [4.944, 4.967, 7.34], [2.583, 7.829, 2.96]], "O": [[2.241, 4.246, 2.025], [0.007, 2.85, 0.086], [5.252, 7.336, 7.481], [4.658, 4.268, 0.125], [8.714, 1.249, 1.691], [2.825, 5.986, 4.231], [8.327, 5.185, 4.154], [1.778, 4.784, 9.674], [8.454, 7.771, 1.868], [6.783, 7.72, 5.069], [1.334, 9.176, 4.45], [5.89, 4.864, 5.315], [0.025, 7.676, 8.809], [3.434, 0.319, 5.034], [9.631, 9.684, 0.33], [0.702, 6.766, 6.232], [7.094, 3.987, 1.586], [2.692, 8.249, 9.433], [1.312, 0.142, 6.965], [3.166, 2.08, 9.635], [5.097, 1.208, 3.177], [6.872, 5.348, 8.563], [8.616, 6.181, 6.479], [7.699, 7.948, 8.119], [9.792, 3.078, 3.028], [6.271, 9.943, 6.76], [7.844, 3.416, 6.455], [9.538, 4.171, 8.123], [5.641, 1.724, 0.894], [9.048, 9.913, 3.507], [1.595, 2.702, 7.575], [9.266, 1.455, 7.824], [7.301, 2.543, 3.764], [2.809, 5.125, 6.793], [1.368, 0.345, 9.668], [4.826, 3.976, 2.781], [6.474, 6.615, 0.436], [10.05, 7.03, 3.889], [3.601, 10.028, 1.045], [1.333, 1.596, 1.736], [5.197, 8.526, 9.562], [0.307, 4.091, 5.643], [4.933, 8.52, 2.22], [9.633, 1.52, 5.269], [9.314, 8.971, 6.168], [5.313, 2.187, 5.812], [9.758, 5.169, 1.664], [6.226, 6.295, 2.82], [5.813, 2.161, 8.471], [3.035, 8.091, 6.544], [3.801, 0.188, 7.789], [3.798, 6.45, 1.091], [2.896, 3.096, 4.662], [0.986, 7.742, 1.291], [6.865, 9.585, 1.375]]}}, "structure_relaxed_by_dft": {"cubic_cell_side_angstrom": 10.238, "positions_angstrom": {"Al": [[0.643, 3.523, 1.696], [1.981, 3.755, 6.126], [8.495, 4.277, 2.662], [9.435, 7.549, 7.299], [9.9, 8.689, 4.474], [3.283, 4.479, 3.48], [4.15, 1.759, 4.556], [6.025, 2.661, 2.382], [6.594, 3.29, 5.262], [6.764, 6.089, 4.452], [10.153, 1.116, 0.575], [2.53, 1.01, 0.617], [0.871, 8.649, 9.983], [6.59, 7.756, 1.832], [8.018, 4.857, 7.434], [4.846, 2.591, 9.813], [3.043, 4.971, 0.563], [5.247, 0.069, 1.718], [3.994, 8.573, 8.121], [2.252, 1.061, 8.212], [9.809, 0.337, 6.644], [3.954, 8.186, 0.585], [9.789, 5.72, 5.181], [9.968, 6.888, 2.13], [0.744, 3.643, 8.92], [2.319, 9.517, 5.815], [8.863, 1.555, 3.53], [6.295, 7.053, 8.962], [5.328, 1.045, 7.212], [2.418, 6.546, 5.825], [6.637, 8.247, 6.685], [8.563, 9.618, 1.761], [5.673, 5.258, 1.417], [9.489, 2.834, 6.617]], "Na": [[7.842, 2.894, 9.684], [8.746, 6.201, 9.999], [7.407, 10.004, 9.182], [5.28, 9.263, 4.432], [1.386, 1.194, 3.926], [1.79, 6.47, 8.362], [4.93, 4.975, 7.341], [2.585, 7.831, 2.963]], "O": [[2.246, 4.236, 2.023], [0.014, 2.85, 0.082], [5.254, 7.339, 7.467], [4.655, 4.266, 0.123], [8.708, 1.25, 1.682], [2.811, 5.978, 4.223], [8.318, 5.175, 4.15], [1.78, 4.782, 9.663], [8.45, 7.764, 1.867], [6.787, 7.716, 5.053], [1.319, 9.167, 4.449], [5.882, 4.861, 5.313], [0.027, 7.661, 8.804], [3.422, 0.322, 5.033], [9.62, 9.671, 0.323], [0.696, 6.76, 6.231], [7.093, 3.979, 1.581], [2.694, 8.245, 9.418], [1.304, 0.136, 6.966], [3.168, 2.071, 9.617], [5.091, 1.204, 3.174], [6.853, 5.342, 8.554], [8.603, 6.171, 6.474], [7.699, 7.938, 8.114], [9.784, 3.07, 3.027], [6.269, 9.933, 6.747], [7.833, 3.411, 6.449], [9.525, 4.17, 8.112], [5.628, 1.722, 0.89], [9.031, 9.904, 3.5], [1.595, 2.696, 7.565], [9.255, 1.46, 7.833], [7.288, 2.534, 3.764], [2.801, 5.12, 6.789], [1.371, 0.342, 9.66], [4.822, 3.966, 2.77], [6.474, 6.615, 0.435], [10.037, 7.018, 3.886], [3.596, 10.009, 1.045], [1.332, 1.597, 1.733], [5.196, 8.521, 9.551], [0.303, 4.086, 5.636], [4.932, 8.51, 2.226], [9.615, 1.512, 5.273], [9.298, 8.959, 6.164], [5.301, 2.183, 5.806], [9.76, 5.163, 1.666], [6.218, 6.282, 2.814], [5.817, 2.149, 8.463], [3.031, 8.081, 6.536], [3.8, 0.192, 7.773], [3.802, 6.444, 1.09], [2.894, 3.093, 4.658], [0.991, 7.754, 1.301], [6.857, 9.577, 1.378]]}}, "run_times": ["melt and quench on the learned potential PET-MAD-S 1.6 (with VASP's single points, to correct its pressure), 6 runs (97 to 101 atoms): 4,642 to 6,395 s each on 4 vCPUs (AMD EPYC, Intel Xeon).", "r²SCAN+rVV10 relaxation in VASP, 6 runs (97 to 101 atoms): 400 to 614 s each on 16 vCPUs (AMD EPYC).", "r²SCAN response to a field in VASP, 4 runs (97 to 101 atoms): 885 to 1,581 s each on 16 vCPUs (AMD EPYC).", "r²SCAN+rVV10 force constants in VASP, 4 runs (97 to 101 atoms): 695 to 1,132 s each on 16 vCPUs (AMD EPYC, Intel Xeon).", "r²SCAN+rVV10 elastic constants in VASP, 6 runs (97 to 101 atoms): 1,272 to 2,320 s each on 16 vCPUs (AMD EPYC, Intel Xeon).", "HSE06 levels in VASP, 4 runs (97 to 101 atoms): 90 to 165 s each on 16 vCPUs (AMD EPYC).", "r²SCAN optical spectrum in VASP, 4 runs (97 to 101 atoms): 432 to 588 s each on 16 vCPUs (AMD EPYC)."]}